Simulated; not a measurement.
{"series": "The ions of Hf(SiH3)₄₋ₙ(OMe)ₙ, in the gas", "what_changes": "the number of SiH3 ligands that OMe replaces, n", "about": "These values are gathered from the members' own records, and the series may have further members that aren't given here. A pair of members is compared in the methods that have both. The methods disagree on it if two put it in opposite orders, each by more than any stated margin, and it's otherwise too close to tell if one is within that margin. Signs are counted likewise. A percentage is null where the mean size is within the margin. Agreement between methods doesn't show that they're right.", "quantities": [{"quantity": "the vertical ionisation energy, in eV", "methods_and_checks": ["Single points in PySCF, in a triple-zeta basis with diffuse functions (quadruple zeta for CCSD(T)), on ωB97X-D3(BJ) structures, with a shared spin–orbit shift and, unless the value is vertical, zero-point energy. A member may never have been made. The check that follows covers only the members that are marked as within it. On 24 measured vertical ionisation energies of transition metals' compounds (d⁰ and d¹⁰ halides and oxides, metallocenes and two carbonyls), ωB97M-V is off by a mean of 0.22 eV (2.3%), which passes the limit of 5% that was set beforehand, as do its trends."], "members": [{"member": "Hf(SiH3)4", "ωB97M-V": 9.03, "PBE0-D3(BJ)": 8.71, "r²SCAN-D4": 8.53, "B2GP-PLYP-D3(BJ)": 8.93, "CCSD(T)": 9.17}, {"member": "Hf(SiH3)(OMe)3", "ωB97M-V": 8.74, "PBE0-D3(BJ)": 8.51, "r²SCAN-D4": 8.38, "B2GP-PLYP-D3(BJ)": 8.51}, {"member": "Hf(OMe)4", "ωB97M-V": 9.69, "PBE0-D3(BJ)": 9.04, "r²SCAN-D4": 8.54, "B2GP-PLYP-D3(BJ)": 9.45}], "agreement": {"margin": 0.05, "all methods": {"on_each_member's_sign": {"agree": 3, "disagree": 0}, "on_each_pair's_order": {"agree": 2, "disagree": 0, "too_close_to_tell": 1}}, "PBE0-D3(BJ) against ωB97M-V": {"on_each_member's_sign": {"agree": 3, "disagree": 0}, "on_each_pair's_order": {"agree": 3, "disagree": 0}, "mean_difference": -0.4, "mean_absolute_difference_as_percent_of_the_mean_size": 4.4, "mean_absolute_difference_in_changes_between_members_as_percent_of_their_mean_size": 44.2}, "r²SCAN-D4 against ωB97M-V": {"on_each_member's_sign": {"agree": 3, "disagree": 0}, "on_each_pair's_order": {"agree": 2, "disagree": 0, "too_close_to_tell": 1}, "mean_difference": -0.67, "mean_absolute_difference_as_percent_of_the_mean_size": 7.3, "mean_absolute_difference_in_changes_between_members_as_percent_of_their_mean_size": 83.2}, "B2GP-PLYP-D3(BJ) against ωB97M-V": {"on_each_member's_sign": {"agree": 3, "disagree": 0}, "on_each_pair's_order": {"agree": 3, "disagree": 0}, "mean_difference": -0.19, "mean_absolute_difference_as_percent_of_the_mean_size": 2.1, "mean_absolute_difference_in_changes_between_members_as_percent_of_their_mean_size": 14.7}}}, {"quantity": "the adiabatic ionisation energy, in eV", "methods_and_checks": ["Single points in PySCF, in a triple-zeta basis with diffuse functions (quadruple zeta for CCSD(T)), on ωB97X-D3(BJ) structures, with a shared spin–orbit shift and, unless the value is vertical, zero-point energy. A member may never have been made. Each ion has the lowest form that any start reached. Other isomers weren't searched for, and may lie lower. The check that follows covers only the members that are marked as within it. On 23 measured adiabatic ionisation energies of transition metals' compounds (small oxides, carbonyls, Cp compounds and three monofluorides), ωB97M-V is off by a mean of 0.22 eV (2.9%), which passes the limit of 5% that was set beforehand, as do its trends."], "members": [{"member": "Hf(SiH3)4", "note": "Hf(SiH3)4⁺ has 3 new Hf–H contacts at a bonding distance (1.99, 2.06, 2.14 Å) and 1 new Si–Si contact at a bonding distance (2.35 Å). So this value isn't comparable with an intact ion's.", "ωB97M-V": 6.87, "PBE0-D3(BJ)": 6.75, "r²SCAN-D4": 6.73, "B2GP-PLYP-D3(BJ)": 6.89, "CCSD(T)": 7.02}, {"member": "Hf(SiH3)(OMe)3", "ωB97M-V": 7.99, "PBE0-D3(BJ)": 7.79, "r²SCAN-D4": 7.7, "B2GP-PLYP-D3(BJ)": 7.76}, {"member": "Hf(OMe)4", "note": "In r²SCAN-D4 the adiabatic ionisation energy is above the vertical one, by up to 0.23 eV in electronic energy, which a method's own lowest structures and states couldn't give. These are single points on ωB97X-D3(BJ)'s, so at least one of the two values is poor there.", "ωB97M-V": 9.12, "PBE0-D3(BJ)": 8.94, "r²SCAN-D4": 8.75, "B2GP-PLYP-D3(BJ)": 9.17}], "agreement": {"margin": 0.05, "all methods": {"on_each_member's_sign": {"agree": 3, "disagree": 0}, "on_each_pair's_order": {"agree": 3, "disagree": 0}}, "PBE0-D3(BJ) against ωB97M-V": {"on_each_member's_sign": {"agree": 3, "disagree": 0}, "on_each_pair's_order": {"agree": 3, "disagree": 0}, "mean_difference": -0.167, "mean_absolute_difference_as_percent_of_the_mean_size": 2.1, "mean_absolute_difference_in_changes_between_members_as_percent_of_their_mean_size": 3.6}, "r²SCAN-D4 against ωB97M-V": {"on_each_member's_sign": {"agree": 3, "disagree": 0}, "on_each_pair's_order": {"agree": 3, "disagree": 0}, "mean_difference": -0.267, "mean_absolute_difference_as_percent_of_the_mean_size": 3.3, "mean_absolute_difference_in_changes_between_members_as_percent_of_their_mean_size": 10.2}, "B2GP-PLYP-D3(BJ) against ωB97M-V": {"on_each_member's_sign": {"agree": 3, "disagree": 0}, "on_each_pair's_order": {"agree": 3, "disagree": 0}, "mean_difference": -0.0533, "mean_absolute_difference_as_percent_of_the_mean_size": 1.3, "mean_absolute_difference_in_changes_between_members_as_percent_of_their_mean_size": 12.4}}}, {"quantity": "the adiabatic electron affinity, in eV", "methods_and_checks": ["Single points in PySCF, in a triple-zeta basis with diffuse functions (quadruple zeta for CCSD(T)), on ωB97X-D3(BJ) structures, with a shared spin–orbit shift and, unless the value is vertical, zero-point energy. A member may never have been made. Each ion has the lowest form that any start reached. Other isomers weren't searched for, and may lie lower. The check that follows covers only the members that are marked as within it. On 36 measured adiabatic electron affinities of transition metals' compounds (mostly oxides and carbonyls, with only two halides), ωB97M-V is off by a mean of 0.20 eV (9.8%), which passes the limit of 12% that was set beforehand, as do its trends."], "members": [{"member": "Hf(SiH3)4", "ωB97M-V": 2.3, "PBE0-D3(BJ)": 2.24, "r²SCAN-D4": 2.23, "B2GP-PLYP-D3(BJ)": 2.09, "CCSD(T)": 2.21}, {"member": "Hf(SiH3)(OMe)3", "note": "In ωB97M-V the anion lies above the neutral and a free electron, so it's at best metastable.", "ωB97M-V": -0.21, "PBE0-D3(BJ)": -0.16, "r²SCAN-D4": -0.11, "B2GP-PLYP-D3(BJ)": -0.31}, {"member": "Hf(OMe)4", "note": "In ωB97M-V the anion lies above the neutral and a free electron, so it's at best metastable.", "ωB97M-V": -0.78, "PBE0-D3(BJ)": -0.71, "r²SCAN-D4": -0.61, "B2GP-PLYP-D3(BJ)": -0.82, "CCSD(T)": -0.72}], "agreement": {"margin": 0.05, "all methods": {"on_each_member's_sign": {"agree": 3, "disagree": 0}, "on_each_pair's_order": {"agree": 3, "disagree": 0}}, "PBE0-D3(BJ) against ωB97M-V": {"on_each_member's_sign": {"agree": 3, "disagree": 0}, "on_each_pair's_order": {"agree": 3, "disagree": 0}, "mean_difference": 0.02, "mean_absolute_difference_as_percent_of_the_mean_size": 5.5, "mean_absolute_difference_in_changes_between_members_as_percent_of_their_mean_size": 4.2}, "r²SCAN-D4 against ωB97M-V": {"on_each_member's_sign": {"agree": 3, "disagree": 0}, "on_each_pair's_order": {"agree": 3, "disagree": 0}, "mean_difference": 0.0667, "mean_absolute_difference_as_percent_of_the_mean_size": 10.3, "mean_absolute_difference_in_changes_between_members_as_percent_of_their_mean_size": 7.8}, "B2GP-PLYP-D3(BJ) against ωB97M-V": {"on_each_member's_sign": {"agree": 3, "disagree": 0}, "on_each_pair's_order": {"agree": 3, "disagree": 0}, "mean_difference": -0.117, "mean_absolute_difference_as_percent_of_the_mean_size": 10.6, "mean_absolute_difference_in_changes_between_members_as_percent_of_their_mean_size": 5.5}, "CCSD(T) against ωB97M-V": {"on_each_member's_sign": {"agree": 2, "disagree": 0}, "on_each_pair's_order": {"agree": 1, "disagree": 0}, "mean_difference": -0.015, "mean_absolute_difference_as_percent_of_the_mean_size": 4.9, "mean_absolute_difference_in_changes_between_members_as_percent_of_their_mean_size": 4.9}}}, {"quantity": "the peak of the total cross section for ionisation by electrons, in Å²", "methods_and_checks": ["The binary-encounter-Bethe (BEB) model, on PySCF's Hartree–Fock orbitals with its threshold moved to DFT's ionisation energy, or on G₀W₀'s levels from ωB97X-D3(BJ). Both have core potentials beyond Ne. On 1 measured peak cross section of a transition metal's compound, BEB on Hartree–Fock's levels is off by 0.30 Å² (2.0%), but that is too few to judge."], "members": [{"member": "Hf(SiH3)4", "BEB on Hartree–Fock's levels": 23.4, "BEB on G₀W₀'s levels": 24.9}, {"member": "Hf(SiH3)(OMe)3", "BEB on Hartree–Fock's levels": 20.9, "BEB on G₀W₀'s levels": 24.1}, {"member": "Hf(OMe)4", "BEB on Hartree–Fock's levels": 21.5, "BEB on G₀W₀'s levels": 24.3}], "agreement": {"BEB on G₀W₀'s levels against BEB on Hartree–Fock's levels": {"on_each_member's_sign": {"agree": 3, "disagree": 0}, "on_each_pair's_order": {"agree": 3, "disagree": 0}, "mean_difference": 2.5, "mean_absolute_difference_as_percent_of_the_mean_size": 11.4, "mean_absolute_difference_in_changes_between_members_as_percent_of_their_mean_size": 68.0}}}, {"quantity": "the mean static electronic polarisability, in Å³", "methods_and_checks": ["ωB97M-V without its VV10 term, in PySCF, with all electrons in x2c-TZVPPall and diffuse functions. The polarisability is the electronic part alone, from the dipole in small static fields. The check that follows covers only the members that are marked as within it. On 16 measured polarisabilities (of hydrides, halides, three metallocenes and OsO4), ωB97M-V is off by a mean of 0.31 Å³ (3.6%), which passes the limit of 6% that was set beforehand, as do its trends."], "members": [{"member": "Hf(SiH3)4", "ωB97M-V": 26.8}, {"member": "Hf(SiH3)(OMe)3", "ωB97M-V": 19.4}, {"member": "Hf(OMe)4", "ωB97M-V": 16.7}]}]}